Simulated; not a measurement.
{"formula": "PtSiSb", "space_group": "P2_1/c", "property": "phonon spectrum", "method": {"name": "harmonic phonons by finite displacements in r²SCAN", "program": "The DFT code for the forces and phonopy 4.13 for the interpolation, with our own scripts for the force constants and sums", "known_error": "In our tests of r²SCAN on insulators without moments, the highest optical frequency at Γ, without any longitudinal shift, was typically 1.3% from the measured one (91 crystals) and the entropy at 298 K 1.2% (62), with nine in ten within about 6 and 4%, but one soft polar mode was 30% too low."}, "notes": ["The force constants are from frozen waves at 8 distinct wavevectors, on a superlattice that is at least 12 Å across.", "The sums over the modes are given whether or not the crystal survives to each temperature, and leave out anharmonicity and thermal expansion.", "An instability between the calculated wavevectors could be missed, as could a weak one to a uniform strain.", "The Debye temperature is that of a Debye spectrum with the same mean frequency, and can lie far from the usual one, which rests on the sound waves.", "The dispersion's lines are in the reciprocal axes of the conventional cell, and run from Γ up to the wave that doubles the primitive cell. A point with * is interpolated, which is least sure for the lowest branches, and can make a real mode imaginary. Without the LO–TO splitting, its longitudinal modes may be too low at ζ = 0, and any interpolated point is less sure.", "Wavevectors q are in the reciprocal axes of the conventional cell.", "The values leave out spin–orbit coupling."], "caution": "Some of these results are doubtful; see the notes after them.", "values": {"has_imaginary_modes": false, "highest_frequency_cm-1": 432, "optical_frequencies_at_gamma_cm-1": [74, 77, 97, 97, 97, 109, 128, 131, 131, 149, 154, 155, 158, 158, 159, 164, 165, 175, 176, 181, 195, 256, 260, 276, 285, 330, 334, 334, 344, 380, 383, 384, 432], "frequencies_at_zone_boundary_cm-1": {"q = (1/2, 0, 0)": [46, 63, 66, 68, 106, 109, 114, 115, 116, 117, 123, 123, 138, 142, 146, 150, 161, 162, 170, 175, 176, 184, 185, 190, 266, 268, 274, 301, 330, 336, 343, 347, 380, 382, 389, 430], "q = (0, 0, 1/2)": [58, 58, 68, 68, 107, 107, 110, 110, 120, 120, 121, 121, 140, 140, 146, 146, 163, 163, 172, 172, 182, 182, 189, 189, 264, 264, 290, 290, 333, 333, 340, 340, 379, 379, 411, 411], "q = (0, 1/2, 0)": [62, 62, 78, 78, 94, 94, 114, 114, 115, 115, 120, 120, 141, 141, 150, 150, 160, 160, 168, 168, 172, 172, 192, 192, 255, 255, 282, 282, 338, 338, 347, 347, 376, 376, 415, 415], "q = (1/2, 0, 1/2)": [79, 79, 88, 88, 92, 92, 113, 113, 118, 118, 132, 132, 137, 137, 147, 147, 153, 153, 164, 164, 176, 176, 190, 190, 264, 264, 271, 271, 333, 333, 347, 347, 376, 376, 415, 415], "q = (1/2, 1/2, 1/2)": [80, 80, 85, 85, 109, 109, 117, 117, 121, 121, 126, 126, 134, 134, 148, 148, 154, 154, 159, 159, 174, 174, 191, 191, 266, 266, 268, 268, 338, 338, 350, 350, 382, 382, 415, 415], "q = (1/2, 1/2, 0)": [86, 86, 94, 94, 99, 99, 102, 102, 123, 123, 130, 130, 133, 133, 140, 140, 160, 160, 170, 170, 181, 181, 188, 188, 266, 266, 284, 284, 340, 340, 350, 350, 377, 377, 412, 412], "q = (0, 1/2, 1/2)": [87, 87, 92, 92, 97, 97, 102, 102, 124, 124, 130, 130, 134, 134, 136, 136, 162, 162, 169, 169, 184, 184, 188, 188, 267, 267, 283, 283, 338, 338, 345, 345, 383, 383, 408, 408]}, "dispersion_cm-1": {"(ζ, 0, 0)": {"ζ = 0": [0, 0, 0, 74, 77, 97, 97, 97, 109, 128, 131, 131, 149, 154, 155, 158, 158, 159, 164, 165, 175, 176, 181, 195, 256, 260, 276, 285, 331, 334, 334, 344, 380, 383, 384, 432], "ζ = 1/4*": [30, 36, 67, 73, 80, 99, 101, 106, 112, 123, 129, 129, 144, 149, 153, 156, 159, 160, 170, 172, 174, 178, 182, 194, 261, 262, 276, 293, 330, 335, 339, 346, 380, 383, 386, 431], "ζ = 1/2": [46, 63, 66, 68, 106, 109, 114, 115, 116, 117, 123, 123, 138, 142, 146, 150, 161, 162, 170, 175, 176, 184, 185, 190, 266, 268, 274, 301, 330, 336, 343, 347, 380, 382, 389, 430]}, "(0, ζ, 0)": {"ζ = 0": [0, 0, 0, 74, 77, 97, 97, 97, 109, 128, 131, 131, 149, 154, 155, 158, 158, 159, 164, 165, 175, 176, 181, 195, 256, 260, 276, 285, 331, 334, 334, 344, 380, 383, 384, 432], "ζ = 1/4*": [32, 44, 68, 83, 86, 87, 101, 102, 106, 126, 127, 128, 145, 152, 153, 153, 158, 161, 163, 168, 174, 174, 186, 194, 255, 258, 278, 284, 334, 336, 340, 347, 375, 381, 397, 428], "ζ = 1/2": [62, 62, 78, 78, 94, 94, 114, 114, 115, 115, 120, 120, 141, 141, 150, 150, 160, 160, 168, 168, 172, 172, 192, 192, 255, 255, 282, 282, 338, 338, 347, 347, 376, 376, 415, 415]}, "(0, 0, ζ)": {"ζ = 0": [0, 0, 0, 74, 77, 97, 97, 97, 109, 128, 131, 131, 149, 154, 155, 158, 158, 159, 164, 165, 175, 176, 181, 195, 256, 260, 276, 285, 331, 334, 334, 344, 380, 383, 384, 432], "ζ = 1/4*": [33, 38, 68, 73, 82, 99, 99, 107, 112, 123, 127, 128, 146, 147, 149, 156, 159, 162, 169, 171, 177, 179, 183, 194, 259, 263, 282, 289, 331, 334, 336, 343, 375, 383, 395, 426], "ζ = 1/2": [58, 58, 68, 68, 107, 107, 110, 110, 120, 120, 121, 121, 140, 140, 146, 146, 163, 163, 172, 172, 182, 182, 189, 189, 264, 264, 290, 290, 333, 333, 340, 340, 379, 379, 411, 411]}}, "density_of_states": {"bin_width_cm-1": 25, "percent_of_modes": [0, 1, 3, 11, 14, 14, 14, 10, 0, 0, 6, 5, 0, 11, 1, 6, 4, 1]}, "mean_frequency_cm-1": 200, "mean_frequency_by_element_cm-1": {"Pt": 131, "Si": 321, "Sb": 148}, "debye_temperature_of_the_mean_frequency_K": 383, "widest_gap_cm-1": 59, "branch_groups": [{"branches": 24, "range_cm-1": [0, 195], "kinetic_energy_percent": {"Pt": 48, "Sb": 48}}, {"branches": 4, "range_cm-1": [254, 301], "kinetic_energy_percent": {"Si": 93}}, {"branches": 4, "range_cm-1": [330, 352], "kinetic_energy_percent": {"Si": 90}}, {"branches": 4, "range_cm-1": [374, 432], "kinetic_energy_percent": {"Si": 96}}], "zero_point_energy_meV_per_atom": 37.1, "vibrational_free_energy_meV_per_atom": {"50 K": 37, "100 K": 34, "200 K": 17, "298 K": -10, "600 K": -134, "1000 K": -358}, "vibrational_entropy_J_per_K_mol_atoms": {"50 K": 2.7, "100 K": 9.7, "200 K": 21.9, "298 K": 30.6, "600 K": 47.2, "1000 K": 59.7}, "isochoric_heat_capacity_J_per_K_mol_atoms": {"50 K": 6.3, "100 K": 14.0, "200 K": 20.6, "298 K": 22.7, "600 K": 24.4, "1000 K": 24.7}, "isochoric_specific_heat_at_298_K_J_per_g_K": 0.198, "mean_on_site_force_constant_N_per_m": {"Pt": 227, "Si": 180, "Sb": 177}, "rms_displacement_along_one_axis_at_298_K_Å": {"Pt": 0.06, "Si": 0.071, "Sb": 0.066}, "rms_displacement_along_one_axis_at_0_K_Å": {"Pt": 0.028, "Si": 0.046, "Sb": 0.033}, "rms_displacement_by_axis_at_298_K_Å": {"Pt": {"a": 0.061, "b": 0.059, "c": 0.061}, "Si": {"a": 0.071, "b": 0.068, "c": 0.069}, "Sb": {"a": 0.066, "b": 0.063, "c": 0.067}}}, "structure": {"cell": {"a": 6.414, "b": 6.357, "c": 6.422, "beta": 115.39}, "sites": [["Pt", "4e", 0.212, 0.0159, 0.211], ["Si", "4e", 0.151, 0.1398, 0.8311], ["Sb", "4e", 0.3385, 0.6217, 0.1473]], "relaxed_in": "r²SCAN", "starting_structure": "a calculated one from the Alexandria database"}, "ground_state": {"method": "r²SCAN", "program": "dft", "energy_above_hull_meV_per_atom": 9, "magnetic_order": "none"}, "notes_on_the_results": {"notes": ["With so small a gap the electrons are smeared by 0.15 eV, as a metal's are, which can put some of them across it.", "The band gap in r²SCAN is too small for Born charges, so the LO–TO splitting is left out near Γ, and the top of each band of modes may be too low. So may the highest frequency, and any gap between the bands may be too wide or not be real.", "The zone's boundary is listed only where a wave doubles the cell. The softest mode there has 58% of its kinetic energy on Pt and 34% on Sb, and moves the atoms mostly along c.", "The remaining notes are on the crystal's structure and ground state.", "The crystal lies 9 meV per atom above another structure of this formula, a measured one (COD 1536208) in space group Pbca.", "Without spin–orbit coupling, a narrow gap in r²SCAN of a compound of Sb, Te, Hg or Tl can be too wide as well as too narrow."]}, "run_times": {"this_property": ["r²SCAN single point, 82 runs: from 16 s (12 atoms, 256 k-points) to 2.0 min (24 atoms, 128 k-points) on 16 vCPUs, summing to 74 min.", "phonopy, phonon spectrum and thermal properties from given force constants (12 atoms): 2 s on 4 vCPUs (Intel Xeon).", "phonopy, phonon density of states from given force constants (12 atoms): 2 s on 4 vCPUs (Intel Xeon).", "phonopy, phonon dispersion from given force constants (12 atoms): 2 s on 4 vCPUs (Intel Xeon).", "Together these used 20 vCPU-hours."]}}